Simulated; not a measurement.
{"formula": "Ti3ZnAl2", "space_group": "Cmmm", "property": "electric field gradients and quadrupole couplings", "method": {"name": "r²SCAN", "program": "dft", "known_error": "In our tests on 74 crystals, none a known magnet or with a U, 83 quadrupole couplings lay typically 10% from the measured ones, but small ones can be far off, and in four salts with nearly degenerate d orbitals Fe's Mössbauer splittings were mostly 1.6 to 3 times too large."}, "notes": ["The gradients are for atoms at rest. Vzz is the tensor's principal value of largest size. A coupling is the size of eQVzz/h, for the isotope's tabulated quadrupole moment Q (Stone, IAEA, INDC(NDS)-0833, 2021). A site's number counts its element's sites in the structure's order.", "The gradients are those of the magnetic state, whose order, uneven filling of the orbitals or slight distortion can give a site a gradient or an asymmetry that the structure's symmetry forbids. Where it makes a site's atoms differ, the largest is given. An NQR line leaves out the hyperfine field of that order, which would split it.", "The remaining notes are on the crystal's structure and ground state.", "r²SCAN can give a metal moments that are too large, or that the real one lacks, and can choose the wrong order."], "caution": "Some of these results are doubtful; see the notes after them.", "values": {"sites": {"Ti1": {"Vzz_1e21_V_per_m2": 0.53, "asymmetry": 0.73, "isotope": "49Ti", "quadrupole_coupling_size_MHz": 3.17, "highest_NQR_line_MHz": 0.641}, "Ti2": {"Vzz_1e21_V_per_m2": 0.55, "asymmetry": 0.34, "isotope": "49Ti", "quadrupole_coupling_size_MHz": 3.29, "highest_NQR_line_MHz": 0.697}, "Zn": {"Vzz_1e21_V_per_m2": -5.84, "asymmetry": 0.09, "isotope": "67Zn", "quadrupole_coupling_size_MHz": 17.2, "highest_NQR_line_MHz": 5.16}, "Al": {"Vzz_1e21_V_per_m2": -2.56, "asymmetry": 0.04, "Vzz_axis": "along c", "isotope": "27Al", "quadrupole_coupling_size_MHz": 9.08, "highest_NQR_line_MHz": 2.72}}}, "structure": {"cell": {"a": 3.931, "b": 11.793, "c": 4.136}, "sites": [["Ti", "2a", 0, 0, 0], ["Ti", "4i", 0, 0.3337, 0], ["Zn", "2c", 0.5, 0, 0.5], ["Al", "4j", 0, 0.1645, 0.5]], "relaxed_in": "r²SCAN", "starting_structure": "a calculated one from the Alexandria database"}, "ground_state": {"method": "r²SCAN", "program": "dft", "energy_above_hull_meV_per_atom": 0, "magnetic_order": "antiferromagnetic"}, "notes_on_the_results": {"notes": ["By Löwdin's projections, Al's p orbital along the axis of Vzz holds 1.03 electrons, and the two across it 0.87 each on average. These counts move charge from anions to cations, so they compare only between sites with like neighbours, and to about 0.03 electron. In our tests an imbalance of under 0.2 electron followed the gradient poorly.", "At Ti1, Ti2 and Zn, a coarser mesh of k-points may change the gradient by up to a quarter, or by 0.04 × 10²¹ V/m² where it is small."]}, "run_times": {"this_property": ["r²SCAN single point with electric field gradients, 2 runs (12 atoms, spin-polarised): 17 s (432 k-points) and 41 s (960 k-points) on 16 vCPUs (AMD EPYC).", "r²SCAN single point (12 atoms, 432 k-points, spin-polarised): 17 s on 16 vCPUs (AMD EPYC).", "Together these used 20 vCPU-minutes."]}}